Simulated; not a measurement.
{"formula": "TlCdAsBr6", "space_group": "P312", "property": "effective masses", "method": {"name": "r²SCAN+rVV10 without spin–orbit coupling or phonons, as the bare bands' conductivity masses, averaged over each edge's carriers at 300 K", "program": "The DFT code and BoltzTraP2 26.3.1", "known_error": "In our tests against HSE06 with spin–orbit coupling, r²SCAN's mean masses were 8% off for the electrons of 12 semiconductors and 13% off for the holes of nine, which were mostly too light."}, "notes": ["A carrier's mass is the harmonic mean over directions.", "The distance to the next band is the least at one k-point, among the states within 0.1 eV of the edge.", "Spin–orbit coupling on its heavy atoms can change the masses markedly.", "Coordinates of k are in the reciprocal axes of the conventional cell.", "The remaining notes are on the crystal's structure and ground state.", "Without spin–orbit coupling, the gap in r²SCAN+rVV10 of a halide of Tl or Pb is typically about 10% too narrow.", "With spin–orbit coupling a gap in r²SCAN+rVV10 is usually too narrow, so it needn't be nearer the real one than the gap without."], "values": {"electron_mass_mₑ": 0.95, "electron_masses_by_direction_mₑ": {"in the ab plane": 1.2, "along c": 0.68}, "electron_density_of_states_mass_mₑ": 3.1, "effective_density_of_conduction_states_at_300_K_per_cm3": 1.3e+20, "conduction_bottom_at": "near k = (0.33, 0.33, 0.11)", "distance_to_the_next_conduction_band_eV": 0.04, "hole_mass_mₑ": 1.7, "hole_masses_by_direction_mₑ": {"in the ab plane": 1.8, "along c": 1.5}, "hole_density_of_states_mass_mₑ": 1.7, "effective_density_of_valence_states_at_300_K_per_cm3": 5.4e+19, "valence_top_at": "Γ", "distance_to_the_next_valence_band_eV": 0.74}, "structure": {"cell": {"a": 6.989, "c": 7.033}, "sites": [["Tl", "1a", 0, 0, 0], ["Cd", "1d", "1/3", "2/3", 0.5], ["As", "1f", "2/3", "1/3", 0.5], ["Br", "6l", 0.3754, 0.0117, 0.7234]], "relaxed_in": "r²SCAN+rVV10", "starting_structure": "a calculated one from the Alexandria database"}, "ground_state": {"method": "r²SCAN+rVV10", "program": "dft", "energy_above_hull_meV_per_atom": 61, "magnetic_order": "none"}, "run_times": {"this_property": ["r²SCAN+rVV10 single point with band energies, 3 runs (9 atoms, 4×4×4 k-mesh): from 13 s (bands at 1 k-point) to 28 s (bands at 32 k-points) on 4 vCPUs (Intel Xeon), summing to 58 s.", "r²SCAN+rVV10 single point with band energies, 4 runs (9 atoms, 4×4×4 k-mesh): from 18 s (bands at 196 k-points) to 29 s (bands at 320 k-points) on 16 vCPUs (Intel Xeon), summing to 92 s.", "BoltzTraP2, band interpolation and Boltzmann transport (9 atoms, 4 bands, 475 irreducible k-points): 14 s on 4 vCPUs (AMD EPYC).", "Together these used 29 vCPU-minutes."]}}